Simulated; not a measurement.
{"formula": "CdZnSeS", "space_group": "P3m1", "property": "lattice thermal conductivity", "of": {"temperature_K": 300}, "method": {"name": "the phonons' Boltzmann equation with three-phonon, four-phonon and isotope scattering, and wave-like tunnelling between branches, on forces from r²SCAN", "program": "The DFT code, phono3py 4.13 and FourPhonon 1.3, with our own scripts for the force constants", "known_error": "In our test of r²SCAN near 300 K on 44 crystals that are bonded in three dimensions, it lay typically 13% above single crystals' measured values and 50% above polycrystals', and one in ten was off by a factor of 2."}, "notes": ["Cd and Zn are ordered here on sites with like surroundings, over which a real sample may mix them at random. The conductivity is the ordered model's. Scattering by disorder is left out, so the disordered alloy's may be several times lower, above all where it mixes unlike masses.", "The conductivity is a mean over directions, for the perfect lattice as it is at 0 K, whether or not that survives to this temperature.", "The force constants were fitted to the forces in 150 randomly displaced supercells, with Born charges found by perturbation theory with r²SCAN.", "The strongest bonds set the cubic forces' share, which says little of a loosely held atom.", "The carriers' medians are weighted by the heat that each mode carries, and that of the free path needn't be the product of the other two. These medians follow whichever modes still carry the heat, so more scattering can raise them.", "Branches are counted from the lowest at each wavevector.", "The phonons' mesh has 3,971 wavevectors, and a listed mode's share of the heat is that of all its equivalent wavevectors together. The modes nearest Γ also stand for the longer waves that the mesh misses, so their shares, and those of the lowest frequencies, depend on the mesh. The four-phonon rates are sampled at random, so the lifetime and share of a mode that is scattered mostly that way can be far off.", "The grains' walls are taken to scatter every phonon. The values by axis within one grain include tunnelling.", "Wavevectors q are in the reciprocal axes of the conventional cell.", "The remaining notes are on the crystal's structure and ground state.", "The gap in r²SCAN is typically 20 to 30% too narrow, by our tests."], "caution": "Some of these results are doubtful; see the notes after them.", "values": {"conductivity_W_per_m_K": 10, "conductivity_by_axis_W_per_m_K": {"a": 11, "b": 11, "c": 9.9}, "isotopically_pure_conductivity_W_per_m_K": 11, "conductivity_in_100_nm_grains_W_per_m_K": 5.0, "conductivity_by_axis_within_one_100_nm_grain_W_per_m_K": {"a": 5.6, "b": 5.6, "c": 3.8}, "frequency_below_which_heat_is_carried_in_100_nm_grains_cm-1": {"50%": 57, "90%": 110}, "percent_of_heat_by_the_lowest_three_branches_in_100_nm_grains": 62, "lattice_thermal_diffusivity_mm2_per_s": 6.4, "isochoric_heat_capacity_MJ_per_m3_K": 1.62, "heat_carriers": {"median_free_path_nm": 98, "median_speed_km_per_s": 1.9, "median_lifetime_ps": 52, "percent_of_heat_capacity_that_carries_half_the_heat": 1.2}, "frequency_below_which_heat_is_carried_cm-1": {"50%": 40, "90%": 83}, "percent_of_heat_by_frequency_cm-1": {"0 to 20": 21, "20 to 40": 29, "40 to 60": 24, "60 to 80": 14, "80 to 100": 6, "100 to 120": 2, "over 120": 4}, "percent_of_heat_by_branch": {"1": 24, "2": 30, "3": 21, "4": 7, "5": 14, "6": 1, "7 to 12": 2}, "modes_that_carry_the_most_heat": [{"branch": 3, "at": "q = (1/19, 0, 0)", "equivalent_wavevectors": 6, "frequency_cm-1": 21, "speed_km_per_s": 4.2, "lifetime_ps": 190, "percent_of_heat": 4.0}, {"branch": 2, "at": "q = (0, 1/19, 1/11)", "equivalent_wavevectors": 6, "frequency_cm-1": 15, "speed_km_per_s": 2.6, "lifetime_ps": 410, "percent_of_heat": 2.8}, {"branch": 2, "at": "q = (1/19, 0, 0)", "equivalent_wavevectors": 6, "frequency_cm-1": 10, "speed_km_per_s": 2.0, "lifetime_ps": 610, "percent_of_heat": 2.8}, {"branch": 3, "at": "q = (0, 1/19, 1/11)", "equivalent_wavevectors": 6, "frequency_cm-1": 29, "speed_km_per_s": 4.2, "lifetime_ps": 160, "percent_of_heat": 2.7}, {"branch": 1, "at": "q = (1/19, 0, 0)", "equivalent_wavevectors": 6, "frequency_cm-1": 9, "speed_km_per_s": 1.9, "lifetime_ps": 440, "percent_of_heat": 1.9}, {"branch": 2, "at": "q = (0, 0, 1/11)", "equivalent_wavevectors": 2, "frequency_cm-1": 9, "speed_km_per_s": 1.9, "lifetime_ps": 1400, "percent_of_heat": 1.9}, {"branch": 1, "at": "q = (0, 0, 1/11)", "equivalent_wavevectors": 2, "frequency_cm-1": 9, "speed_km_per_s": 1.9, "lifetime_ps": 1400, "percent_of_heat": 1.9}, {"branch": 1, "at": "q = (1/19, 0, 1/11)", "equivalent_wavevectors": 6, "frequency_cm-1": 14, "speed_km_per_s": 2.0, "lifetime_ps": 420, "percent_of_heat": 1.6}], "heat_capacity_weighted_anharmonic_linewidth_percent_of_frequency": 1.1, "cubic_forces_at_classical_thermal_displacements_percent_of_harmonic": 23, "four_phonon_percent_of_heat_carrying_phonons_scattering": 22, "tunnelling_percent_of_conductivity": 0}, "structure": {"cell": {"a": 4.074, "c": 6.691}, "sites": [["Cd", "1a", 0, 0, 0], ["Zn", "1b", "1/3", "2/3", 0.4852], ["Se", "1a", 0, 0, 0.6043], ["S", "1b", "1/3", "2/3", 0.1374]], "relaxed_in": "r²SCAN", "starting_structure": "a calculated one from the Open Quantum Materials Database"}, "ground_state": {"method": "r²SCAN", "program": "dft", "energy_above_hull_meV_per_atom": 41, "magnetic_order": "none"}, "notes_on_the_results": {"notes": ["The conductivity would be 34% higher without four-phonon scattering, and 2% lower in the relaxation-time approximation.", "Our own correction for the longest sound waves, which phono3py's mesh samples poorly, gives 11% of the conductivity.", "By the fitted force constants, the lowest optical mode at Γ is 48 cm⁻¹, moving the atoms mostly perpendicular to c, with 43% of its kinetic energy on Cd, 25% on Se and 25% on Zn; and the lowest mode of the waves that double the cell, at A, is 33 cm⁻¹, moving the atoms mostly perpendicular to c, with 40% of its kinetic energy on Cd, 25% on Se and 24% on Zn. Under 40 cm⁻¹ the fit can be off by tens of cm⁻¹, and can hide a weak instability. A mode can be low because its atoms are heavy, so these shares needn't show which atom is held most loosely.", "A separate calculation of its harmonic spectrum, by frozen waves, found no imaginary mode at its own wavevectors."]}, "run_times": {"this_property": ["Drawing of randomly displaced supercells: 1 s on 4 vCPUs (Intel Xeon).", "r²SCAN single point, 24 runs: from 12 s (32 atoms, 12 k-points) to 42 s (32 atoms, 36 k-points) on 16 vCPUs (AMD EPYC), summing to 7.5 min.", "r²SCAN single point, 130 runs: from 13 s (16 atoms, 16 k-points) to 40 s (28 atoms, 12 k-points) on 4 vCPUs (AMD EPYC), summing to 57 min.", "r²SCAN DFPT permittivity and Born charges with their ground state (4 atoms, 196 k-points, further k-points of its own for the field's response): 43 s on 4 vCPUs (AMD EPYC).", "phono3py and FourPhonon, phonon Boltzmann transport with three-phonon scattering and randomly sampled four-phonon processes, after a fit of force constants to given forces (4 atoms, 3,971 three-phonon q-points): 5.3 min on 16 vCPUs (AMD EPYC).", "Together these used 7.3 vCPU-hours."]}}